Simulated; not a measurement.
{"formula": "YCuS2", "space_group": "P2_12_12_1", "property": "lattice thermal conductivity", "of": {"temperature_K": 600}, "method": {"name": "the phonons' Boltzmann equation with three-phonon, four-phonon and isotope scattering, and wave-like tunnelling between branches, on forces from r²SCAN", "program": "The DFT code, phono3py 4.13 and FourPhonon 1.3, with our own scripts for the force constants", "known_error": "In our tests near 300 K, some in PBEsol, crystals that were too anharmonic for this method or had imaginary modes came out at 0.3 to 4 times the measured value."}, "notes": ["The crystal is taken as perfectly ordered, and any mixing of its elements on one kind of site, as in a solid solution, would usually lower the conductivity, and greatly if their masses differ widely.", "An element's sites are numbered in the order in which the structure lists them.", "Wavevectors q are in the reciprocal axes of the conventional cell.", "The remaining notes are on the crystal's structure and ground state.", "r²SCAN puts Cu's and Ag's filled d levels too high, so such a compound's gap is typically 0.6 to 1.1 eV too narrow, and can close."], "caution": "Some of these results are doubtful; see the notes after them.", "structure": {"cell": {"a": 4.21, "b": 6.059, "c": 12.557}, "sites": [["Y", "4a", 0.2272, 0.1862, 0.1233], ["Cu", "4a", 0.008, 0.3111, 0.6287], ["S", "4a", 0.2266, 0.1127, 0.7767], ["S", "4a", 0.2331, 0.5241, 0.9804]], "relaxed_in": "r²SCAN", "starting_structure": "a calculated one from the Materials Cloud three-dimensional crystals database, as copied in the data set Massive Atomic Diversity"}, "values": {"conductivity_W_per_m_K": null}, "ground_state": {"method": "r²SCAN", "program": "dft", "energy_above_hull_meV_per_atom": 52, "magnetic_order": "none"}, "notes_on_the_results": {"notes": ["The conductivity isn't settled, since in displacements as large as thermal motion's at 600 K the cubic forces are 30.1% of the harmonic ones, and we trust force constants of the lattice at rest only up to 30%. The fitted force constants give no imaginary phonon.", "Its phonons' widths are on average 15.6% of their frequencies, counting none as over 100%, where we trust this perturbation theory only up to 8%. The solution itself came to 0.68 W/(m K), as a mean over directions. That and the figures below may be far off, and count as no values. In our tests, crystals that were too anharmonic mostly came out at 0.4 to 0.9 times their measured conductivities, but CuI at 4 times. The force constants were fitted to the forces in 86 randomly displaced supercells, with Born charges found by perturbation theory with r²SCAN.", "By direction, the solution came to 0.72 W/(m K) along a, 0.62 along b and 0.70 along c.", "The heat capacity is 2.03 MJ/(m³ K). In displacements as large as classical thermal motion's, the cubic forces are 30% of the harmonic ones. The strongest bonds set that figure, which says little of a loosely held atom. Over all the modes, most of which carry little heat, the phonons' widths are on average 15.6% of their frequencies. Four-phonon collisions make 21% of the scattering of those that carry the heat.", "Half of the heat is carried by phonons below 40 cm⁻¹, and nine tenths below 134, in a spectrum that reaches 364. Half is carried by free paths of over 7.0 nm, in modes that hold 0.36% of the heat capacity. Half is carried by phonons that are faster than 2.5 km/s, and half by those that live longer than 2.3 ps. These medians follow whichever modes still carry the heat, so more scattering can raise them.", "By frequency, in steps of 25 cm⁻¹ from zero, the shares of the heat are 20, 45, 18, 3, 3, 4, 3, 0 and 1%, with 4% above 225. By branch, counted from the lowest at each wavevector, the first 6 carry 26, 25, 24, 4, 4 and 0%, and the other 42 together 17%.", "These are the 8 modes with the largest shares of the heat on this mesh of 585 wavevectors, each with its number of equivalent wavevectors, its frequency, speed and lifetime, and their joint share: branch 3 at q = (1/13, 0, 0), ×2, 30 cm⁻¹, 4.7 km/s, 14 ps, 7.6%; branch 3 at q = (1/13, 0, 1/5), ×4, 43 cm⁻¹, 4.9 km/s, 4.3 ps, 4.1%; branch 2 at q = (1/13, 0, 0), ×2, 19 cm⁻¹, 3.1 km/s, 16 ps, 3.6%; branch 1 at q = (1/13, 0, 1/5), ×4, 20 cm⁻¹, 2.4 km/s, 16 ps, 3.5%; branch 3 at q = (0, 0, 1/5), ×2, 28 cm⁻¹, 5.2 km/s, 5.9 ps, 3.2%; branch 1 at q = (1/13, 0, 0), ×2, 19 cm⁻¹, 3.0 km/s, 12 ps, 2.7%; branch 2 at q = (0, 1/9, 1/5), ×4, 25 cm⁻¹, 2.8 km/s, 7.2 ps, 2.3%; branch 2 at q = (1/13, 1/9, 1/5), ×8, 28 cm⁻¹, 2.6 km/s, 4.2 ps, 2.0%. The modes nearest Γ also stand for the longer waves that the mesh misses, so their shares, and those of the lowest frequencies, depend on the mesh. The four-phonon rates are sampled at random, so the lifetime and share of a mode that is scattered mostly that way can be far off.", "It would be 16% higher without four-phonon scattering, the same with one isotope of each element, and the same by relaxation times. Tunnelling between modes gives 49% of it, or 0.33 W/(m K), which is left out of the shares of the heat above. Our own correction for the longest sound waves, which phono3py's mesh samples poorly, gives 9% of the conductivity. In grains of 100 nm, whose walls scatter every phonon, it is 0.63 W/(m K), or 93% as much. That includes 0.33 W/(m K) of tunnelling, which was calculated again with the walls' scattering added to the modes' widths. Of the heat in those grains, tunnelling aside, half is carried below 43 cm⁻¹ and nine tenths below 147, and the lowest three branches carry 71%. With tunnelling, the conductivity within such a grain is 0.63 W/(m K) along a, 0.59 along b and 0.66 along c. Tunnelling isn't calculated again for the mean values without four-phonon scattering and with one isotope of each element, but is held at 0.33 W/(m K).", "By the fitted force constants, the lowest optical mode at Γ is 55 cm⁻¹, with 44% of its kinetic energy on Cu, 39% on Y and 16% on S; and the lowest mode of the waves that double the cell, at q = (0, 0, 1/2), is 37 cm⁻¹, with 42% of its kinetic energy on Y, 33% on Cu and 24% on S (12% on S2 and 12% on S1). Under 40 cm⁻¹ the fit can be off by tens of cm⁻¹, and can hide a weak instability. A mode can be low because its atoms are heavy, so these shares needn't show which atom is held most loosely.", "At 600 K its phonons are strongly damped. Heat then also shifts their frequencies, which is left out, and can change the value by a third or more.", "A separate calculation of its harmonic spectrum, by frozen waves, found no imaginary mode at its own wavevectors.", "The remaining notes are on the crystal's structure and ground state.", "The crystal lies 52 meV per atom above another structure of this formula, one from the Materials Project in space group Pnma."]}, "run_times": {"this_property": ["Drawing of randomly displaced supercells: 1 s on 4 vCPUs (AMD EPYC).", "r²SCAN single point, 90 runs: from 9 s (48 atoms, 8 k-points) to 64 s (80 atoms, 16 k-points) on 16 vCPUs (AMD EPYC), summing to 34 min.", "r²SCAN DFPT permittivity and Born charges with their ground state (16 atoms, 72 k-points, further k-points of its own for the field's response): 63 s on 16 vCPUs (AMD EPYC).", "phono3py and FourPhonon, phonon Boltzmann transport with three-phonon scattering and randomly sampled four-phonon processes, after a fit of force constants to given forces (16 atoms, 585 three-phonon q-points): 5.2 min on 16 vCPUs (AMD EPYC).", "Together these used 11 vCPU-hours."]}}